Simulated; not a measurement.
{"material": "amorphous Sm₀.₉Nb₀.₁O₁.₆ on GaN", "family": "amorphous insulators on GaN and silicon carbide", "design": {"channel": "GaN", "host": "Sm", "guest": "Nb", "share": 0.1, "nitrogen": 0}, "what": "one cell of amorphous Sm₀.₉Nb₀.₁O₁.₆", "formula": "Nb4Sm34O61", "method": "Quenched from the melt with the learned potential PET-MAD, which also gave the vibrations, and relaxed with its cell in r²SCAN (our DFT code). The gap with vibrations is from one snapshot, so its difference from the gap at rest is noisy. A gap is at Γ. It passes over one filled level for every 20 anions, and up to as many empty ones that are spread over fewer than ten atoms. The optical permittivity is from r²SCAN in VASP.", "check_against_measurements": {"summary": "Barriers for holes were compared with 18 photoemission values from three groups, mostly of simple oxides on GaN. A change of insulator within one group's values was 0.63 eV off, against 1.03 eV for predicting no change, but among the metal oxides alone it was hardly better than predicting no change. Barriers for electrons failed the same check (1.6 eV off, no better than no change), and oxynitrides, the interface's own dipole and the other properties are unchecked.", "properties": {"barrier for holes": {"bar": "missed, with an error in a change of 0.63 eV, where 0.5 was allowed and predicting no change gives 1.03", "least_change_taken_as_resolved": "0.65 eV"}}, "failed": {"barrier for electrons": "an error in a change of 1.63 eV, against a bar of 0.50 and 1.60 for predicting no change"}}, "known_limit": "Against 12 measured cases on GaN and SiC, ten of this method's conduction edges were within about 0.8 eV, as often high as low. MgO's was about 3 eV too low, and that of an oxide of Al and Ti 1.5 eV too high. So a change in the barrier for electrons between insulators was no better than predicting none. Where our DFT code holds a lanthanide's 4f shell in the core, it uses pslibrary's PAW files with an added f projector. That projector was set by agreement with VASP, so a repeat in VASP isn't wholly independent.", "caveats": ["The learned potential treated Sm as Y. DFT has Sm with its 4f shell in the core, so the edges leave out any 4f levels.", "By our own rule, a cell is partly crystallised if its cations' strongest Bragg peak is over half a perfect crystal's. Glassy ones have 0.15 to 0.4 of it, and some lie between.", "The hybrid's gaps of these glasses can miss those of real films by about 2 eV either way. Silica's is 9.9 eV against a measured 8.9 (Afanas'ev and Stesmans, 2000), and MgO's barriers on GaN are 2.3 eV for holes and 0.1 for electrons, against a measured 1.2 and 2.8 (Supardan and colleagues, 2019)."], "quench_ps": 13.8, "partly_crystallised": false, "density_g_cm3": 6.629, "optical_permittivity_zz": 3.863, "gap_ev": {"r2scan": 3.943, "hse06": 4.943, "dielectric_dependent_pbe0": 5.767, "dielectric_dependent_pbe0_with_vibrations": 5.41}, "cations": {"Nb": {"anions_around": 5.0, "median_bond_angstrom": 1.914}, "Sm": {"anions_around": 6.147, "median_bond_angstrom": 2.36}}, "largest_force_left_ev_angstrom": 0.036, "structure_from_learned_potential": {"lattice_angstrom": [[11.481, 0.0, 0.0], [0.0, 11.481, 0.0], [0.0, 0.0, 11.481]], "sites_fractional": [["Nb", 0.5926, 0.7155, 0.9047], ["Sm", 0.7632, 0.402, 0.6524], ["Nb", 0.556, 0.3412, 0.0724], ["Sm", 0.1815, 0.8945, 0.1247], ["Sm", 0.6426, 0.6817, 0.5528], ["O", 0.4297, 0.4046, 0.411], ["O", 0.9153, 0.3638, 0.5252], ["Sm", 0.6524, 0.0635, 0.2304], ["O", 0.7938, 0.8271, 0.5889], ["O", 0.2149, 0.539, 0.2269], ["O", 0.6906, 0.7104, 0.3648], ["O", 0.7343, 0.8823, 0.2182], ["O", 0.5958, 0.427, 0.7196], ["Sm", 0.0807, 0.1361, 0.9531], ["O", 0.2264, 0.4643, 0.9919], ["O", 0.9876, 0.9645, 0.4472], ["O", 0.5643, 0.7182, 0.7437], ["O", 0.6582, 0.447, 0.1526], ["Sm", 0.4418, 0.5391, 0.7364], ["O", 0.745, 0.2986, 0.011], ["Sm", 0.5209, 0.2529, 0.7176], ["O", 0.6871, 0.4833, 0.4634], ["Nb", 0.7541, 0.1577, 0.9351], ["O", 0.4116, 0.3708, 0.1448], ["Sm", 0.1819, 0.3569, 0.1478], ["O", 0.3001, 0.6646, 0.7372], ["Sm", 0.8271, 0.8613, 0.4039], ["Sm", 0.1011, 0.8061, 0.4891], ["O", 0.1532, 0.7959, 0.2757], ["O", 0.2633, 0.016, 0.2497], ["O", 0.3701, 0.1483, 0.8156], ["O", 0.7449, 0.6492, 0.9012], ["O", 0.0439, 0.8071, 0.6745], ["Sm", 0.7826, 0.5823, 0.075], ["O", 0.0273, 0.6284, 0.8493], ["Sm", 0.9254, 0.9678, 0.6981], ["Sm", 0.4681, 0.9924, 0.8499], ["O", 0.9382, 0.4853, 0.0754], ["O", 0.5074, 0.9171, 0.2252], ["O", 0.1435, 0.2116, 0.5461], ["Sm", 0.8789, 0.3207, 0.1801], ["O", 0.7631, 0.0558, 0.0601], ["O", 0.9605, 0.702, 0.3971], ["O", 0.5762, 0.8676, 0.9483], ["Sm", 0.3513, 0.8671, 0.3513], ["Sm", 0.3333, 0.6018, 0.0849], ["Sm", 0.0714, 0.3596, 0.4166], ["O", 0.5447, 0.1795, 0.1028], ["Sm", 0.8585, 0.5441, 0.4418], ["O", 0.2781, 0.7385, 0.4771], ["O", 0.4714, 0.6111, 0.9382], ["Sm", 0.5546, 0.044, 0.5124], ["O", 0.7377, 0.2388, 0.2868], ["O", 0.9031, 0.3854, 0.7802], ["O", 0.4656, 0.6171, 0.5607], ["O", 0.2997, 0.905, 0.7806], ["O", 0.5043, 0.8562, 0.4652], ["Sm", 0.2597, 0.063, 0.6704], ["Sm", 0.8602, 0.8851, 0.0403], ["Sm", 0.341, 0.5725, 0.4025], ["O", 0.8975, 0.1416, 0.8681], ["O", 0.7225, 0.0236, 0.4109], ["O", 0.0326, 0.9703, 0.0478], ["O", 0.1257, 0.2931, 0.8402], ["O", 0.2362, 0.7487, 0.0191], ["Sm", 0.8348, 0.1719, 0.4516], ["Sm", 0.0269, 0.4505, 0.9101], ["Sm", 0.0415, 0.6374, 0.2278], ["Sm", 0.13, 0.0868, 0.3872], ["O", 0.5038, 0.3542, 0.9213], ["O", 0.4991, 0.9634, 0.6756], ["O", 0.2528, 0.1977, 0.0487], ["O", 0.4122, 0.1663, 0.578], ["O", 0.6279, 0.1293, 0.8354], ["O", 0.2018, 0.4719, 0.4875], ["O", 0.9613, 0.4655, 0.2994], ["O", 0.6265, 0.7002, 0.1014], ["O", 0.8748, 0.1327, 0.6283], ["Sm", 0.3925, 0.7975, 0.6274], ["Sm", 0.884, 0.7038, 0.754], ["Nb", 0.5949, 0.7771, 0.2403], ["Sm", 0.1734, 0.7547, 0.826], ["O", 0.087, 0.0677, 0.7567], ["O", 0.9042, 0.7219, 0.1257], ["O", 0.2261, 0.2585, 0.3153], ["O", 0.6549, 0.2389, 0.5536], ["O", 0.0247, 0.2717, 0.0729], ["O", 0.24, 0.964, 0.5004], ["Sm", 0.0079, 0.2469, 0.6938], ["Sm", 0.3071, 0.3119, 0.8936], ["O", 0.5079, 0.1419, 0.3439], ["Sm", 0.3126, 0.319, 0.527], ["O", 0.4345, 0.696, 0.258], ["Sm", 0.5982, 0.3342, 0.3921], ["Sm", 0.3716, 0.1708, 0.2147], ["O", 0.863, 0.8714, 0.8523], ["O", 0.9816, 0.2075, 0.3284], ["O", 0.8061, 0.5888, 0.6246], ["O", 0.358, 0.3709, 0.7102]]}, "structure_after_r2scan": {"lattice_angstrom": [[11.712, -0.425, -0.018], [-0.425, 11.935, -0.367], [-0.018, -0.367, 11.602]], "sites_fractional": [["Nb", 0.5946, 0.7132, 0.9213], ["Sm", 0.7703, 0.395, 0.6592], ["Nb", 0.5588, 0.3351, 0.0727], ["Sm", 0.1192, 0.8728, 0.1263], ["Sm", 0.6722, 0.6603, 0.5413], ["O", 0.4496, 0.4182, 0.4205], ["O", 0.9318, 0.3464, 0.539], ["Sm", 0.6452, 0.0645, 0.2151], ["O", 0.7907, 0.8174, 0.5549], ["O", 0.2229, 0.5471, 0.2313], ["O", 0.6791, 0.7083, 0.3343], ["O", 0.7082, 0.8748, 0.1961], ["O", 0.597, 0.4329, 0.6988], ["Sm", 0.0707, 0.1414, 0.9582], ["O", 0.2303, 0.4689, 0.0031], ["O", 0.9912, 0.9463, 0.4591], ["O", 0.6182, 0.6865, 0.7629], ["O", 0.6594, 0.4381, 0.1711], ["Sm", 0.449, 0.5458, 0.7244], ["O", 0.7399, 0.299, 0.011], ["Sm", 0.521, 0.2578, 0.722], ["O", 0.732, 0.4867, 0.4473], ["Nb", 0.7524, 0.1625, 0.9304], ["O", 0.4174, 0.3565, 0.1433], ["Sm", 0.1946, 0.3637, 0.1604], ["O", 0.3104, 0.6717, 0.7267], ["Sm", 0.83, 0.8541, 0.3712], ["Sm", 0.0993, 0.7989, 0.4959], ["O", 0.1466, 0.7907, 0.289], ["O", 0.2368, 0.0053, 0.233], ["O", 0.3756, 0.1505, 0.8208], ["O", 0.7531, 0.6915, 0.9674], ["O", 0.0368, 0.7875, 0.6839], ["Sm", 0.7517, 0.6237, 0.149], ["O", 0.0331, 0.63, 0.8748], ["Sm", 0.9137, 0.9485, 0.6761], ["Sm", 0.4752, 0.9957, 0.843], ["O", 0.9073, 0.5219, 0.1013], ["O", 0.4882, 0.9236, 0.2069], ["O", 0.1507, 0.2018, 0.5497], ["Sm", 0.8647, 0.3479, 0.1759], ["O", 0.7512, 0.0582, 0.043], ["O", 0.9568, 0.6879, 0.3941], ["O", 0.5672, 0.8613, 0.9375], ["Sm", 0.3266, 0.8693, 0.3342], ["Sm", 0.3395, 0.6264, 0.0803], ["Sm", 0.0823, 0.3366, 0.419], ["O", 0.5406, 0.1772, 0.0886], ["Sm", 0.9113, 0.5314, 0.4779], ["O", 0.2756, 0.7352, 0.4731], ["O", 0.461, 0.6122, 0.919], ["Sm", 0.5566, 0.0492, 0.4999], ["O", 0.7433, 0.2355, 0.2811], ["O", 0.9033, 0.3827, 0.7919], ["O", 0.4817, 0.6386, 0.5563], ["O", 0.305, 0.9092, 0.7683], ["O", 0.5097, 0.8594, 0.4181], ["Sm", 0.2554, 0.0656, 0.6746], ["Sm", 0.8353, 0.8877, 0.0314], ["Sm", 0.3458, 0.5721, 0.4005], ["O", 0.8941, 0.1598, 0.8683], ["O", 0.722, 0.0161, 0.3911], ["O", 0.0075, 0.9832, 0.0414], ["O", 0.1239, 0.2995, 0.8477], ["O", 0.2297, 0.7586, 0.0228], ["Sm", 0.8325, 0.1687, 0.449], ["Sm", 0.0231, 0.4507, 0.9311], ["Sm", 0.0423, 0.6244, 0.2289], ["Sm", 0.1267, 0.072, 0.3892], ["O", 0.5176, 0.3587, 0.9241], ["O", 0.5153, 0.961, 0.6632], ["O", 0.2421, 0.2053, 0.047], ["O", 0.4165, 0.1615, 0.5788], ["O", 0.6326, 0.137, 0.8242], ["O", 0.2177, 0.4605, 0.492], ["O", 0.9883, 0.4511, 0.3092], ["O", 0.5718, 0.6915, 0.1094], ["O", 0.8684, 0.1158, 0.6246], ["Sm", 0.3992, 0.8005, 0.6116], ["Sm", 0.8824, 0.6926, 0.7939], ["Nb", 0.5623, 0.7951, 0.2534], ["Sm", 0.1828, 0.7547, 0.8217], ["O", 0.0802, 0.0674, 0.7587], ["O", 0.9274, 0.773, 0.1607], ["O", 0.2398, 0.2493, 0.3193], ["O", 0.6629, 0.2421, 0.5417], ["O", 0.021, 0.3054, 0.0748], ["O", 0.2435, 0.9585, 0.4982], ["Sm", 0.0065, 0.2384, 0.6983], ["Sm", 0.3089, 0.3215, 0.8982], ["O", 0.5057, 0.1482, 0.3349], ["Sm", 0.3284, 0.3095, 0.516], ["O", 0.4118, 0.7061, 0.2589], ["Sm", 0.6099, 0.3395, 0.3811], ["Sm", 0.3629, 0.155, 0.1982], ["O", 0.8519, 0.8727, 0.8389], ["O", 0.9887, 0.1798, 0.3358], ["O", 0.8224, 0.5807, 0.6436], ["O", 0.3627, 0.3673, 0.7122]]}, "run_times": ["r²SCAN and HSE06 on the channel's crystal in our DFT code (4 atoms): 11 s on 16 vCPUs (Intel Xeon).", "melt, quench and vibrations of the glass with PET-MAD, 6 runs (99 atoms): 1,096 to 3,102 s each on 4 vCPUs (AMD EPYC, Intel Xeon).", "r²SCAN relaxation of the glass in our DFT code, 6 runs (99 atoms): 190 to 900 s each on 16 vCPUs (AMD EPYC, Intel Xeon).", "levels of the glass in our DFT code, once with HSE06 and twice with dielectric-dependent PBE0, 6 runs (99 atoms): 248 to 520 s each on 16 vCPUs (AMD EPYC, Intel Xeon).", "melt and quench of the insulator on the channel with PET-MAD, 10 runs (281 atoms): 1,235 to 3,147 s each on 16 vCPUs (AMD EPYC).", "r²SCAN relaxation of the stack in our DFT code, 10 runs (371 atoms): 451 to 1,126 s each on 16 vCPUs (AMD EPYC, Intel Xeon)."]}